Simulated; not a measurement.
{"property": "binding of a point defect to a dislocation", "host": "Si", "host_structure": "diamond-cubic", "dislocation": "90° Shockley partial", "burgers_vector": "1/6⟨112⟩, 2.22 Å long", "line": "⟨110⟩", "glide_plane": "{111}", "form": "glide set, with the double-period reconstruction", "defect": "interstitial K", "series": ["Interstitials at the 90° Shockley partial (double period) in Si, by defect", "Interstitial K at the dislocations of Si, by dislocation", "Interstitial K at the 90° Shockley partial (double period) in diamond-cubic elements, by host"], "definition": "The defect's energy in the perfect crystal less that at its best place found at the core, each over the same cell without it, so that a positive value means attraction. The defect is defined by the atoms added and removed, and may take any shape. The main value has the Fermi level at the middle of each method's own gap, and on each side the charge that HSE06 makes stable there, among those found. The cores' own bands keep their filling.", "cell": "A periodic cell of 576 atoms, 15.4 Å long along the line, has two straight dislocations of opposite sign, joined by a ribbon of intrinsic stacking fault. Each lies 19 Å from the nearest other, and the cell was strained to cancel its mean stress, except along the line. One dislocation takes the defect.", "method": "Plane-wave PAW DFT in our DFT code, at 0 K, with no vibrations or spin–orbit coupling. Every run has a cutoff of 330 eV (the middle of its fade, and below the program's default for many elements) and Gaussian smearing of 0.01 eV. r²SCAN relaxed the structures, at its own lattice. The values in HSE06 and a dielectric-dependent r²SCAN hybrid (8.5% exact exchange, which is 1/ε∞ in r²SCAN) are single points on those. Each supercell's energy follows our DFT code's search for lower electronic states, magnetic ones included. The reference is a perfect supercell of 576 atoms with the same length along the line. Forces are under 0.02 eV/Å, at the k-point (¼, ¼, ¼). Charged cells have Kumagai and Oba's correction, with r²SCAN's static permittivity (a mean of 11.7), and the two cells are aligned by the potential at the atoms farthest from the cores. A charge counts only where our own test finds its carriers bound to the defect, and not spread through the cell or along a core. A carrier that only a hybrid's own relaxation would trap is missed.", "search": "At the core the learned potential PET-MAD made 96 relaxations, from unlike hollows and other places and from random leaps. At each charge of the main search another learned potential relaxed 76 starts. In 120 more in all, the interstitial had changed places with a near atom. DFT relaxed 14 structures: the lowest of those, and at other charges its own lowest. The perfect crystal was searched likewise, with 13 in DFT.", "known_errors": "This kind of calculation missed its small check against measurements. In Si, r²SCAN binds neutral O 44% and neutral B 90% more strongly than measured, and neutral Au 53% more weakly, though measurements average over sites. A weaker check of sites, mostly against images of nitride alloys, passed with 9 of 10: in eight cases in GaN, AlN and diamond (four from one experiment) r²SCAN puts the solute on the observed side of the core, as its size alone would, and in GaN it picks the dislocation that gathers more Al, but not the one that gathers more Mg. Binding energies in other hosts, and the charge levels, are unchecked. In 15 repeats, a cell with 1.8 times the atoms changed r²SCAN's binding by 0.025 eV (3%) on average, and by up to 0.08 eV (20%) for a charged dopant in GaAs. In 5, a longer line changed it by 0.016 eV (1%) on average. In 29 random cases, two searches from different seeds, one twice as wide and neither with exchanges of atoms, gave main values within 0.05 eV in 25. For a vacancy and an interstitial in SiC they differed by 0.6 and 0.7 eV (19 and 66%). In 6 cases the energy at some charge differed by over 0.1 eV, so the other charges and the levels are less sure. On 67 bindings in 14 semiconductors, r²SCAN in VASP differed by 0.024 eV (2%) on average, and at most by 0.18 eV (43%), for Cu in InP. That leaves out five in which VASP ended in another spin state, and those in which it gave no value. In 58 tests of r²SCAN, PBEsol and RPBE on small cells, these settings gave forces within 0.5% of those at 600 eV with the default cores.", "charge": {"at_the_core": 1, "in_the_perfect_crystal": 1}, "binding_energy_eV": {"r²SCAN": 2.87, "HSE06": 2.78, "dielectric-dependent r²SCAN hybrid": 2.88}, "agreement": "All find attraction. They span 0.10 eV, or 4% of their mean size.", "by_charge": {"+3": {"r²SCAN at the core": "leaves holes in a band", "r²SCAN in the perfect crystal": "leaves holes in a band"}, "+2": {"r²SCAN at the core": "not calculated", "r²SCAN in the perfect crystal": "7 Si at 2.70–3.36 Å, 1.0 μB, and metastable, as freeing carriers to a band gains 0.78 eV"}, "+1": {"r²SCAN at the core": "12 Si at 2.77–3.42 Å, 0.0 μB", "r²SCAN in the perfect crystal": "10 Si at 2.59–2.85 Å, 0.0 μB", "binding_eV": {"r²SCAN": 2.87, "HSE06": 2.78}}, "0": {"r²SCAN at the core": "12 Si at 2.97–3.71 Å, 1.0 μB, but not stable while the clean core is neutral, so the core itself may hold these carriers", "r²SCAN in the perfect crystal": "8 Si at 2.70–3.19 Å, 1.0 μB"}, "−1": {"r²SCAN at the core": "11 Si at 2.97–3.47 Å, 0.0 μB, but not stable while the clean core is neutral, so the core itself may hold these carriers", "r²SCAN in the perfect crystal": "8 Si at 2.78–3.14 Å, 0.0 μB"}, "−3": {"r²SCAN at the core": "leaves electrons in a band", "r²SCAN in the perfect crystal": "leaves electrons in a band"}}, "charge_levels": {"about": "Transitions between the charges that count, in eV above the perfect crystal's valence edge, so with no shallow, hydrogen-like ones. HSE06 has only the charges that r²SCAN makes stable in or near its gap, at the core or in the crystal. The core's are given only within the window in which the clean core stays neutral, as judged by the clean array's bands and by opening a bond to trap two carriers.", "r²SCAN": {"crystal's_gap": 0.77, "in_the_perfect_crystal": {"+1/−1": 0.56}, "window": [0.07, 0.59], "at_the_core": "none found", "binding_eV_with_the_Fermi_level_at_the_window's_ends": [2.87, 2.82]}, "HSE06": {"crystal's_gap": 1.15, "in_the_perfect_crystal": {"+1/−1": 0.87}, "window": [0.09, 0.97], "at_the_core": "none found", "binding_eV_with_the_Fermi_level_at_the_window's_ends": [2.78, 2.59]}}, "by_place": {"about": "r²SCAN's binding at each unlike place that it relaxed, with the charge +1 there and in the perfect crystal.", "columns": ["x from the core's middle (Å)", "y", "the clean site's volume (% over the crystal's)", "nearest atoms", "binding (eV)"], "rows": [[1.4, 1.3, 3.4, "12 Si at 2.77–3.42 Å", 2.87], [-1.4, 0.9, 3.8, "11 Si at 2.69–3.32 Å", 2.33], [1.7, -1.2, 0.3, "11 Si at 2.67–3.22 Å", 2.11], [0.8, 0.7, 3.2, "13 Si at 2.93–3.60 Å", 1.74]]}, "structures_in_r²SCAN": {"about": "Of the main states. Atoms are given in Å from the guest, with z along the line, and at the core y normal to {111}. The crystal's nearest neighbours are 2.36 Å apart. An interstitial's clean site is the six nearest atoms of the clean cell. A Löwdin charge depends on its basis, and suits only a comparison of the two places.", "clean_core": {"period_ang": 7.7, "in_7.70_ang_of_line": {"rings_of_3_4_5_or_7_atoms": {"5": 4, "7": 8}, "atoms_without_their_four_usual_neighbours": {}}, "shortest_and_longest_bonds_ang": {"Si–Si": [2.31, 2.46]}, "least_and_greatest_bond_angle_deg": [94, 134]}, "at_the_core": {"ang_from_the_core's_middle": 1.9, "side": "away from the extra half-plane (stretched)", "clean_site's_Voronoi_volume_percent_over_the_crystal's": 3.4, "electron's_potential_energy_at_the_clean_site_over_the_far_atoms'_eV": -0.16, "nearest_atoms": "12 Si at 2.77–3.42 Å", "host_atoms_that_moved_over_0.3_bonds": 0, "Lowdin_charge_e": 0.83, "moment_added_to_the_cell_muB": 0.0, "charge_correction_eV": 0.07, "atoms": ["K 0.00 0.00 0.00", "Si 2.63 -0.85 0.07", "Si -2.24 -0.85 -1.42", "Si 2.30 1.60 0.14", "Si -1.60 1.55 -1.73", "Si -0.68 -0.86 2.62", "Si -2.09 -1.82 0.91", "Si -1.22 1.51 2.29", "Si 0.91 2.28 -1.78", "Si 1.60 -1.61 2.09", "Si 1.59 -1.79 -1.98", "Si 1.05 2.33 2.12", "Si -2.55 2.25 0.33", "Si -0.70 -1.76 -2.95"]}, "in_the_perfect_crystal": {"nearest_atoms": "10 Si at 2.59–2.85 Å", "host_atoms_that_moved_over_0.3_bonds": 0, "Lowdin_charge_e": 0.85, "moment_added_to_the_cell_muB": 0.0, "charge_correction_eV": 0.07, "atoms": ["K 0.00 0.00 0.00", "Si 1.23 -0.87 2.11", "Si 1.23 -0.87 -2.11", "Si -2.44 -0.87 0.00", "Si 0.00 2.59 0.00", "Si -2.32 1.64 0.00", "Si 1.17 1.64 -2.00", "Si 1.17 1.64 2.00", "Si -1.16 -1.65 -2.00", "Si -1.16 -1.65 2.00", "Si 2.32 -1.64 0.00"]}}, "run_times": ["r²SCAN relaxation of the host alone in the dipole's cell, with a search for lower electronic states, in our DFT code (576 atoms): 339 s on 32 vCPUs (AMD EPYC).", "a search of a defect's sites and shapes, with the learned potential PET-MAD, 2 runs (576 atoms): 290 to 431 s each on 16 vCPUs (AMD EPYC, Intel Xeon).", "r²SCAN relaxation of the defect in the dipole's cell, with a search for lower electronic states, in our DFT code, 14 runs (577 atoms): 25 to 115 s each on one H100.", "relaxations with a learned potential, and not DFT, 15 runs (577 atoms): 8 to 19 s each on one shared H100.", "r²SCAN relaxation of the host after the guest has left, in the dipole's cell, with a search for lower electronic states, in our DFT code, 4 runs (576 atoms): 29 to 46 s each on one H100.", "HSE06 single point of the defect in the dipole's cell, with a search for lower electronic states, in our DFT code, 2 runs (577 atoms): 47 to 51 s each on one H100.", "HSE06 single point of the host alone in the dipole's cell, with a search for lower electronic states, in our DFT code (576 atoms): 44 s on one H200.", "r²SCAN relaxation of carriers that the clean core traps, in the dipole's cell, with a search for lower electronic states, in our DFT code, 2 runs (576 atoms): 328 to 339 s each on 32 vCPUs (AMD EPYC).", "dielectric-dependent r²SCAN hybrid single point of the defect in the dipole's cell, with a search for lower electronic states, in our DFT code (577 atoms): 62 s on one H100.", "dielectric-dependent r²SCAN hybrid single point of the host alone in the dipole's cell, with a search for lower electronic states, in our DFT code (576 atoms): 54 s on one H200.", "r²SCAN relaxation of the host alone in the perfect supercell, with a search for lower electronic states, in our DFT code (576 atoms): 321 s on 32 vCPUs (AMD EPYC).", "r²SCAN relaxation of the defect in the perfect supercell, with a search for lower electronic states, in our DFT code, 13 runs (577 atoms): 25 to 126 s each on one H100.", "HSE06 single point of the defect in the perfect supercell, with a search for lower electronic states, in our DFT code, 2 runs (577 atoms): 47 to 53 s each on one H100.", "HSE06 single point of the host alone in the perfect supercell, with a search for lower electronic states, in our DFT code (576 atoms): 47 s on one H100.", "dielectric-dependent r²SCAN hybrid single point of the defect in the perfect supercell, with a search for lower electronic states, in our DFT code (577 atoms): 60 s on one H100.", "dielectric-dependent r²SCAN hybrid single point of the host alone in the perfect supercell, with a search for lower electronic states, in our DFT code (576 atoms): 56 s on one H200."]}